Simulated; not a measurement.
{"formula": "PbS", "space_group": "Fm-3m", "property": "large polarons", "method": {"name": "r²SCAN+rVV10, by Fröhlich's model and Feynman's solution of it, from the band masses, the Born charges and the vibrations at Γ, with the response to a field in r²SCAN", "program": "dft", "known_error": "In our tests on six simple semiconductors and halides, the electrons' coupling lay within 20% of the value that follows from measurements in five (listed by Devreese, arXiv:cond-mat/0004497) and was half of it in CuCl (whose measured phonon we took from memory), and holes, edges of d or f bands and compounds of Pb, Bi or Po weren't tested."}, "notes": ["Spin–orbit coupling is left out. Where an edge is made of the levels of Pb, other than s levels, it can change that carrier's mass severalfold, and the other values change with the mass.", "Masses are in electron masses, at the polar phonons' energy from each band edge, and α is the Fröhlich coupling. The model leaves out short-range forces, which can trap a carrier whatever its α.", "The remaining notes are on the crystal's structure and ground state.", "The ground state's two gaps alone don't show whether spin–orbit coupling has inverted the bands.", "Without spin–orbit coupling, the gap in r²SCAN+rVV10 of a compound of Pb, Bi or Po can be far wider than the real one, as it is in PbTe and Bi₂Te₃.", "With spin–orbit coupling a gap in r²SCAN+rVV10 is usually too narrow, unless the bands are inverted, so it needn't be nearer the real one than the gap without."], "caution": "Some of these results are doubtful; see the notes after them.", "structure": {"cell": {"a": 5.941}, "sites": [["Pb", "4a", 0, 0, 0], ["S", "4b", 0.5, 0.5, 0.5]], "relaxed_in": "r²SCAN+rVV10", "starting_structure": "a calculated one from the Materials Project"}, "values": {"electron_frohlich_coupling": 0.586, "electron_polaron_binding_meV": 16, "electron_polaron_mass_m_e": 0.19, "hole_frohlich_coupling": 0.54, "hole_polaron_binding_meV": 15, "hole_polaron_mass_m_e": 0.16, "mean_longitudinal_polar_phonon_meV": 28}, "ground_state": {"method": "r²SCAN+rVV10", "program": "dft", "energy_above_hull_meV_per_atom": 0, "magnetic_order": "none"}, "notes_on_the_results": {"notes": ["ε∞ is 14.36 and ε₀ is 194, and 1/ε∞ − 1/ε₀, as a mean over directions, is 0.0645. The longitudinal polar modes that screen most lie at about 28 meV.", "Electrons, at L: the conductivity mass is 0.17, and α uses ⟨√m⟩² = 0.17. Summed over the polar modes, α is 0.59, and with a mean phonon of 28 meV the length √(ħ/2mω) is 28.4 Å. The polaron is bound by 16.5 meV, and its mass is 0.19.", "Holes, at L: the conductivity mass is 0.14, and α uses ⟨√m⟩² = 0.14. Summed over the polar modes, α is 0.54, and with a mean phonon of 28 meV the length √(ħ/2mω) is 30.8 Å. The polaron is bound by 15.2 meV, and its mass is 0.16.", "With so narrow a calculated gap, ε∞ and a light band's mass can be far off, and the polarons' values with them.", "Spin–orbit coupling more than halves the gap in r²SCAN+rVV10, so these values, which leave it out, may be far off.", "The remaining notes are on the crystal's structure and ground state.", "The crystal's relaxation began in space group Pnma with 8 atoms in the primitive cell, and ended within 0.03 Å of the higher symmetry of space group Fm-3m."]}, "run_times": {"this_property": ["r²SCAN+rVV10 finite-difference Γ-point phonons with their ground state (2 atoms, 9×9×9 k-mesh): 12 s on 4 vCPUs (Intel Xeon).", "r²SCAN+rVV10 finite-difference Γ-point phonons with their ground state (2 atoms, 14×14×14 k-mesh): 13 s on 16 vCPUs (Intel Xeon).", "r²SCAN DFPT permittivity and Born charges with their ground state (2 atoms, 9×9×9 k-mesh, further k-points of its own for the field's response): 24 s on 4 vCPUs (AMD EPYC).", "r²SCAN+rVV10 single point with band energies (2 atoms, 432 k-points, bands at 56 k-points): 4 s on 4 vCPUs (Intel Xeon).", "Together these used 6.1 vCPU-minutes."]}}